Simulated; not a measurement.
{"material": "amorphous Si₄₀Al₃₃B₂₇ oxide", "family": "silicate glasses and oxynitrides", "design": {"base": "B", "second": "Si", "second_percent": 40, "third": "Al", "third_percent": 33, "fourth": null, "fourth_percent": 0, "nitrogen": 0}, "nominal_atomic_percent": {"Al": 12.22, "B": 10.0, "O": 62.96, "Si": 14.81}, "method": "One cell of this glass, which learned potentials quenched from the melt and DFT then relaxed. One cell's values scatter about the glass's. Springs kept the hot anions from pairing. So fast a quench leaves more disorder than a real glass has, and the composition may really crystallise or unmix. VASP then calculated the cells in r²SCAN+rVV10 at one k-point, without spin. A cell counts as relaxed if no force is over 0.15 eV/Å. A learned potential proposes how the ions follow a strain or a field, and directions in which it slides are pinned. That can leave one cell's modulus a fifth too high. The moduli are Voigt's averages, an upper bound. Neighbours are counted within 1.32 times the cation's usual distance to its three nearest anions, and their means are over the cations. The mean bond length averages each kind of bond's median. The formation energy is from the elements' crystals and molecules, whose runs had their own cutoff and k-meshes, with no correction. The electrons' responses are plain r²SCAN's. The spectrum is of independent electrons on a finer mesh, with the empty bands raised by HSE06's shift. Tauc's line is fitted where α is 30,000 to 200,000 per cm, and no gap is given where it ends well below the cells' lowest transitions. The index is at 633 nm, from ε∞ in a finite field, with that spectrum's dispersion.", "check_against_measurements": {"summary": "Against measurements on dense films and bulk glasses of oxides and oxynitrides, this method's mean error, and its root-mean-square error in a change, were: density 1% low and 5% (45 cases); Young's modulus 18% low and 21% (29 cases); index 1% high and 3% (34 cases); dielectric constant κ 3% low and 37% (76 cases); Tauc gap 13% low and 23% (31 cases, and 1 with no value). Over amorphous materials of all sorts, they were 1% high and 2% for 50 bond lengths, and 1% high and 13% for 53 coordination numbers. No formation energy or thermal conductivity was compared.", "properties": {"density": {"bar": "met", "least_change_taken_as_resolved": "12%"}, "Young's modulus": {"bar": "missed, with an error in a change of 21% (23% among films), against a bar of 11% and 64% for predicting no change", "least_change_taken_as_resolved": "26%"}, "refractive index": {"bar": "missed, with an error in a change of 4.1% among films, against a bar of 3.5% and 19% for predicting no change", "least_change_taken_as_resolved": "7%"}, "dielectric constant κ": {"bar": "missed, with an error in a change of 37% (45% among films), against a bar of 15% and 90% for predicting no change", "least_change_taken_as_resolved": "57%"}, "Tauc gap": {"bar": "missed, with an error in a change of 23%, against a bar of 9% and 39% for predicting no change", "least_change_taken_as_resolved": "26%"}, "mean bond length": {"bar": "missed, with an error in a change of 2.7% among films, against a bar of 2% and 22% for predicting no change", "least_change_taken_as_resolved": "4%"}, "mean coordination number": {"bar": "missed, with an error in a change of 13% (15% among films), against a bar of 10% and 69% for predicting no change", "least_change_taken_as_resolved": "17%"}}}, "atoms_in_the_cell": {"Al": 12, "B": 10, "O": 63, "Si": 15}, "density_g_per_cm3": 2.294, "youngs_modulus_gpa": 71.004, "mean_coordination": 3.757, "mean_bond_length_angstrom": 1.617, "formation_energy_ev_per_atom": -2.895, "static_dielectric_constant": 4.629, "refractive_index": 1.512, "tauc_gap_ev": 6.796, "bulk_modulus_gpa": 44.939, "shear_modulus_gpa": 28.708, "electronic_dielectric_constant": 2.259, "hse06_gap_between_levels_at_gamma_ev": 6.292, "failures": [], "structure_from_the_learned_potential": {"cubic_cell_side_angstrom": 11.059, "positions_angstrom": {"Al": [[6.686, 5.837, 1.657], [8.146, 9.332, 6.469], [1.708, 4.697, 4.757], [3.449, 6.139, 3.363], [8.949, 1.529, 2.852], [3.756, 1.73, 2.006], [8.795, 7.982, 3.055], [4.762, 2.23, 10.531], [5.158, 10.688, 6.2], [0.69, 7.761, 4.215], [10.836, 10.301, 2.282], [5.012, 3.699, 4.054]], "B": [[5.726, 7.4, 10.764], [2.993, 5.041, 7.49], [4.367, 10.076, 8.994], [8.158, 10.462, 1.485], [9.605, 2.817, 10.592], [6.955, 9.034, 4.511], [3.902, 6.0, 9.534], [10.908, 1.935, 8.546], [9.373, 0.999, 6.846], [7.123, 3.732, 10.746]], "O": [[8.576, 5.169, 4.415], [4.658, 7.005, 10.057], [10.199, 7.049, 3.633], [4.316, 7.602, 3.462], [9.009, 10.771, 6.659], [5.654, 7.327, 1.17], [3.028, 9.929, 9.252], [1.593, 4.305, 1.227], [10.412, 4.814, 2.389], [8.472, 3.532, 10.793], [3.675, 4.759, 4.506], [3.8, 5.9, 8.181], [0.113, 6.119, 8.27], [4.892, 10.123, 7.784], [6.602, 4.867, 0.262], [1.345, 0.622, 4.812], [5.23, 10.131, 10.082], [8.361, 3.155, 2.774], [1.474, 3.102, 3.981], [3.203, 5.113, 10.3], [4.876, 0.931, 0.776], [3.841, 5.465, 1.82], [10.535, 2.84, 0.567], [8.562, 0.668, 1.399], [4.513, 9.596, 1.59], [3.049, 3.725, 7.604], [6.85, 7.865, 10.243], [9.118, 9.248, 10.084], [1.951, 7.859, 8.096], [6.701, 3.266, 4.92], [7.955, 8.364, 7.84], [0.466, 7.639, 5.945], [3.708, 1.807, 9.276], [6.948, 10.079, 0.971], [0.15, 7.735, 10.476], [0.427, 9.879, 9.052], [10.803, 5.21, 10.757], [11.049, 4.94, 5.028], [10.714, 1.026, 2.986], [6.455, 8.929, 3.269], [9.026, 9.574, 2.211], [8.554, 2.036, 6.432], [3.76, 10.615, 5.203], [6.45, 9.535, 5.664], [8.252, 8.591, 4.726], [3.79, 3.071, 0.735], [4.65, 2.239, 3.339], [6.301, 2.829, 10.17], [2.068, 5.6, 6.583], [1.803, 6.375, 3.842], [8.983, 6.658, 9.555], [6.237, 4.803, 3.12], [9.874, 2.202, 9.409], [2.831, 1.356, 6.849], [10.6, 1.306, 7.383], [7.914, 0.941, 4.155], [0.567, 9.231, 3.353], [1.724, 10.09, 6.833], [2.169, 1.156, 2.311], [0.065, 10.154, 0.595], [1.153, 2.297, 8.795], [6.037, 1.102, 6.141], [7.996, 6.755, 2.205]], "Si": [[2.656, 2.244, 8.165], [1.201, 1.586, 3.533], [7.304, 1.707, 5.434], [3.094, 4.551, 0.759], [1.066, 6.859, 7.181], [10.567, 6.428, 9.757], [0.001, 4.311, 1.009], [1.798, 9.464, 8.302], [5.175, 8.388, 2.409], [8.216, 8.074, 9.387], [10.095, 5.414, 3.863], [5.431, 10.472, 0.56], [10.74, 9.306, 10.373], [7.596, 4.099, 3.774], [2.42, 0.121, 5.878]]}}, "structure_relaxed_by_dft": {"cubic_cell_side_angstrom": 11.044, "positions_angstrom": {"Al": [[6.676, 5.843, 1.651], [8.148, 9.32, 6.449], [1.7, 4.686, 4.77], [3.435, 6.131, 3.369], [8.939, 1.538, 2.834], [3.75, 1.73, 1.998], [8.799, 7.978, 3.051], [4.757, 2.223, 10.519], [5.154, 10.668, 6.196], [0.689, 7.756, 4.22], [10.828, 10.296, 2.287], [5.005, 3.702, 4.048]], "B": [[5.704, 7.398, 10.747], [3.01, 5.026, 7.467], [4.358, 10.057, 8.986], [8.154, 10.454, 1.476], [9.593, 2.811, 10.581], [6.946, 9.023, 4.505], [3.887, 5.997, 9.523], [10.909, 1.944, 8.525], [9.374, 0.998, 6.817], [7.115, 3.75, 10.718]], "O": [[8.557, 5.167, 4.424], [4.622, 7.011, 10.06], [10.189, 7.042, 3.64], [4.308, 7.59, 3.467], [9.011, 10.755, 6.621], [5.649, 7.329, 1.173], [3.015, 9.914, 9.242], [1.587, 4.281, 1.238], [10.402, 4.812, 2.403], [8.464, 3.537, 10.766], [3.667, 4.753, 4.509], [3.815, 5.878, 8.167], [0.115, 6.099, 8.273], [4.884, 10.093, 7.773], [6.603, 4.897, 0.242], [1.341, 0.613, 4.805], [5.22, 10.117, 10.076], [8.354, 3.164, 2.762], [1.468, 3.1, 3.981], [3.179, 5.109, 10.287], [4.877, 0.937, 0.78], [3.824, 5.464, 1.822], [10.506, 2.822, 0.595], [8.562, 0.674, 1.383], [4.496, 9.593, 1.595], [3.068, 3.706, 7.547], [6.828, 7.855, 10.218], [9.1, 9.233, 10.095], [1.959, 7.834, 8.089], [6.685, 3.261, 4.901], [7.957, 8.365, 7.831], [0.45, 7.621, 5.947], [3.714, 1.801, 9.257], [6.939, 10.07, 0.972], [0.149, 7.719, 10.474], [0.414, 9.85, 9.032], [10.788, 5.192, 10.755], [11.026, 4.919, 5.045], [10.698, 1.024, 2.984], [6.438, 8.928, 3.268], [9.024, 9.567, 2.209], [8.547, 2.037, 6.403], [3.761, 10.578, 5.185], [6.451, 9.527, 5.663], [8.251, 8.578, 4.715], [3.787, 3.067, 0.734], [4.638, 2.242, 3.334], [6.285, 2.84, 10.158], [2.063, 5.584, 6.576], [1.792, 6.365, 3.852], [8.968, 6.649, 9.552], [6.22, 4.804, 3.103], [9.882, 2.204, 9.399], [2.843, 1.328, 6.837], [10.597, 1.312, 7.363], [7.897, 0.944, 4.13], [0.574, 9.224, 3.354], [1.726, 10.056, 6.816], [2.165, 1.15, 2.306], [0.073, 10.149, 0.599], [1.168, 2.313, 8.768], [6.024, 1.101, 6.129], [7.984, 6.754, 2.212]], "Si": [[2.669, 2.238, 8.139], [1.198, 1.583, 3.531], [7.287, 1.708, 5.414], [3.083, 4.543, 0.759], [1.062, 6.837, 7.177], [10.55, 6.409, 9.756], [11.04, 4.294, 1.024], [1.792, 9.439, 8.289], [5.16, 8.382, 2.411], [8.2, 8.065, 9.379], [10.081, 5.409, 3.877], [5.424, 10.462, 0.565], [10.726, 9.292, 10.368], [7.582, 4.103, 3.763], [2.42, 0.102, 5.861]]}}, "run_times": ["melt and quench on the learned potential PET-MAD-S 1.6 (with VASP's single points, to correct its pressure), 6 runs (97 to 100 atoms): 5,468 to 7,754 s each on 4 vCPUs (AMD EPYC).", "r²SCAN+rVV10 relaxation in VASP, 6 runs (97 to 100 atoms): 265 to 537 s each on 16 vCPUs (AMD EPYC, Intel Xeon).", "r²SCAN response to a field in VASP, 4 runs (97 to 100 atoms): 791 to 2,331 s each on 16 vCPUs (AMD EPYC, Intel Xeon).", "r²SCAN response to a field in VASP (again, by damped steps, as the Born charges had missed their sum rule), 2 runs (97 to 100 atoms): 1,678 to 1,699 s each on 16 vCPUs (AMD EPYC).", "r²SCAN+rVV10 force constants in VASP, 4 runs (97 to 100 atoms): 537 to 809 s each on 16 vCPUs (AMD EPYC, Intel Xeon).", "r²SCAN+rVV10 elastic constants in VASP, 6 runs (97 to 100 atoms): 559 to 1,005 s each on 16 vCPUs (AMD EPYC, Intel Xeon).", "HSE06 levels in VASP, 4 runs (97 to 100 atoms): 124 to 164 s each on 16 vCPUs (AMD EPYC, Intel Xeon).", "r²SCAN optical spectrum in VASP, 4 runs (97 to 100 atoms): 280 to 561 s each on 16 vCPUs (AMD EPYC, Intel Xeon)."]}